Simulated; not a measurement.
{"formula": "MgCdZn2Te4", "space_group": "I-42m", "property": "relaxed structure and formation energy", "method": {"name": "r²SCAN+rVV10", "program": "dft", "known_error": "On compounds with a large volume per atom in our tests, it missed measured formation enthalpies by 0.06 eV per atom and volumes by 1.7% on average. Its competing phases and elements may have used one too. Put on one zero, their energies agreed within 0.13 meV per atom in nine of ten, but about one magnetic run in fifty ended in another state."}, "notes": ["A learned potential took the relaxation's first steps, and DFT finished it. No distortion of lower symmetry was looked for, except any that an order of spins or orbitals brings, so the crystal may be unstable against one.", "The values with spin–orbit coupling rest on a further run, with no atom moved. All the others leave it out.", "The hull is built from a list of measured and predicted phases of these elements, in the same method. Most of those were relaxed by a learned potential and then loosely by DFT, which in a few left the potential's cell as it was.", "Our list of phases has no other structure of this formula, so none was compared.", "The gap in r²SCAN+rVV10 is typically 20 to 30% too narrow, by our tests.", "With spin–orbit coupling a gap in r²SCAN+rVV10 is usually too narrow, so it needn't be nearer the real one than the gap without."], "structure": {"cell": {"a": 6.249, "c": 12.684}, "sites": [["Mg", "2a", 0, 0, 0], ["Cd", "2b", 0, 0, 0.5], ["Zn", "4d", 0, 0.5, 0.25], ["Te", "8i", 0.2469, 0.2469, 0.134]], "relaxed_in": "r²SCAN+rVV10", "before_relaxation": {"source": "a calculated one from the Alexandria database", "space_group": "I-42m", "cell": {"a": 6.341, "c": 12.86}, "sites": [["Mg", "2a", 0, 0, 0], ["Cd", "2b", 0, 0, 0.5], ["Zn", "4d", 0, 0.5, 0.25], ["Te", "8i", 0.2466, 0.2466, 0.1336]]}}, "values": {"formation_energy_eV_per_atom": -0.637, "energy_above_hull_meV_per_atom": 17, "cohesive_energy_eV_per_atom": 2.7, "band_gap_eV": 1.82, "gap_is_direct": true, "least_direct_gap_eV": 1.82, "density_g_per_cm3": 5.22, "volume_Å3_per_atom": 30.96, "magnetic_order": "none", "formation_energy_with_spin_orbit_eV_per_atom": -0.628, "band_gap_with_spin_orbit_eV": 1.55, "least_direct_gap_with_spin_orbit_eV": 1.55, "dimensions_of_bonding": 3, "is_polar": false, "nearest_neighbours_Å": {"Zn–Te": 2.65, "Mg–Te": 2.77, "Cd–Te": 2.81}, "neighbours": {"Mg": "4 Te at 2.77 Å [MgTe₄ tetrahedron, angles 104 to 112°]", "Cd": "4 Te at 2.81 Å [CdTe₄ tetrahedron]", "Zn": "4 Te at 2.65 Å [ZnTe₄ tetrahedron]", "Te": "2 Zn at 2.65 Å, 1 Mg at 2.77 Å and 1 Cd at 2.81 Å"}, "lowest_mixture_of_other_formulas": [{"formula": "ZnTe", "space_group": "F-43m", "share_of_atoms": 0.5, "formation_energy_eV_per_atom": -0.534, "structure_is_from": "the Materials Project"}, {"formula": "CdTe", "space_group": "F-43m", "share_of_atoms": 0.25, "formation_energy_eV_per_atom": -0.517, "structure_is_from": "the Materials Project"}, {"formula": "MgTe", "space_group": "P6_3mc", "share_of_atoms": 0.25, "formation_energy_eV_per_atom": -1.029, "structure_is_from": "the Materials Project"}], "energy_above_that_mixture_meV_per_atom": 17}, "notes_on_the_results": {"notes": ["Through its 4 Te, Mg shares corners with 4 Cd and 8 Zn. Through its 4 Te, Cd shares corners with 4 Mg and 8 Zn. Through its 4 Te, Zn shares corners with 4 Mg, 4 Cd and 4 Zn (Zn–Te–Zn 113°).", "The formation energy is relative to hcp Mg, hcp Cd, hcp Zn and trigonal Te.", "No moments survive from a start with parallel spins.", "The band gap is direct, at Γ."]}, "run_times": {"relaxation_and_ground_state": ["The learned potential PET-MAD, first guess at the structure, which DFT may not use (8 atoms): 14 s on 4 vCPUs (AMD EPYC).", "r²SCAN+rVV10 single point, 3 runs (8 atoms): from 5 s (32 k-points) to 20 s (36 k-points, spin-polarised) on 4 vCPUs (Intel Xeon), summing to 43 s.", "r²SCAN+rVV10 relaxation (8 atoms, 36 k-points, 5 steps): 14 s on 4 vCPUs (Intel Xeon 6975P-C).", "r²SCAN+rVV10 single point with band energies, 2 runs (8 atoms, 36 k-points): 8 s (bands at 17 k-points) and 10 s (bands at 39 k-points) on 4 vCPUs.", "r²SCAN+rVV10+SOC single point with band energies (8 atoms, 32 k-points, bands at 8 k-points): 34 s on 4 vCPUs (Intel Xeon Platinum 8488C).", "r²SCAN+rVV10+SOC single point with band energies (8 atoms, 32 k-points, with a search for the band edges over many further k-points): 3 s on one H100 GPU.", "Together these used 8.2 vCPU-minutes and 3 s of an H100."]}}